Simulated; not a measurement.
{"material": "amorphous C₅₀Si₅₀ at 2.124 g/cm³", "family": "covalent amorphous films", "design": {"base": "Si", "second": "C", "second_percent": 50, "third": null, "third_percent": 0, "fourth": null, "fourth_percent": 0, "packing": 82}, "method": "VASP, version 6.6.1. Learned potentials (NEP89, and with Si also a NEP fitted to PBEsol) cool six melts of 100 to 155 atoms at the design's density, with springs that keep H₂, N₂ and O₂ from forming, and with Si also keep O from bonding to C or H. Each melt is cooled at four rates, and PET-MAD anneals the lowest in energy of those with no crystallites or stacked layers, so a design can end amorphous only because it was cooled faster. r²SCAN+rVV10 (PAW, one k-point) relaxes each glass's atoms at 0 K, and gives its stresses under strains of 1.5%, in which the potential proposes how the ions follow. Directions in which it slides are pinned, which can raise a modulus and lower κ, and a cell over 1.6 times as stiff as the median is left out. On four cells, r²SCAN gives the spectrum of independent electrons, whose empty bands are raised by HSE06's shift, and a finite field gives ε∞ and the Born charges, for κ. Where those miss their sum rule by over 0.015 e an atom the field is run again, and one that stays over 0.1 is left out. The index is from that ε∞, with the spectrum's dispersion. A cell has no ε∞ where its r²SCAN gap at the field's one k-point is under 0.25 eV, or where ε∞ differs by over 1.4 times between axes, is over 20, or lies far above its own spectrum's sum. Each cell's numbers of atoms are rounded so that it has an even number of electrons. The random starts are fixed, so a design always gives the same cells, and designs a point or two apart often share some.", "check_against_measurements": {"summary": "Against measurements on deposited films, at their measured densities, this method's mean error, and its root-mean-square error in a change, were: Young's modulus 15% high and 31% (9 cases, and 4 with no value); index 31% high and 76% (10 cases, and 7 with no value); dielectric constant κ 4% low and 23% (13 cases, and 1 with no value). Over amorphous materials of all sorts, they were 1% high and 2% for 50 bond lengths, and 1% high and 13% for 53 coordination numbers. The index did no better than predicting no change. No formation energy or thermal conductivity was compared.", "properties": {"Young's modulus": {"bar": "missed, with an error in a change of 31%, against a bar of 22% and 143% for predicting no change", "least_change_taken_as_resolved": "37%"}, "dielectric constant κ": {"bar": "missed, with an error in a change of 23%, against a bar of 15% and 40% for predicting no change", "least_change_taken_as_resolved": "27%"}, "mean bond length": {"bar": "missed, with an error in a change of 2.7% among films, against a bar of 2% and 22% for predicting no change", "least_change_taken_as_resolved": "4%"}, "mean coordination number": {"bar": "missed, with an error in a change of 13% (15% among films), against a bar of 10% and 69% for predicting no change", "least_change_taken_as_resolved": "17%"}}, "failed": {"refractive index": "an error in a change of 76%, against a bar of 3.5% and 18% for predicting no change"}}, "no_result": "Too few cells gave a relaxed glass. 1 of the 6 melts ended with crystallites or stacked layers, and is left out. At this density 5 of the 6 melts ended with a large hole, or with no network that runs through the cell in all three directions, and are left out.", "run_times": ["melt and quenches on learned NEPs in LAMMPS, and an anneal on PET-MAD-S 1.6, 6 runs (100 atoms): 2,421 to 2,572 s each on 4 vCPUs (Intel Xeon)."]}